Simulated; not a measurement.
{"formula": "Ba3Rh7Zn2", "space_group": "R-3m", "property": "Bader charges", "method": {"name": "r²SCAN, with Bader's analysis of the density", "program": "our DFT code", "known_error": "In our tests on over 100 crystals, our DFT code's and VASP's mean charges of an element differed by 0.01 e in the median, and by about 0.3 e at most, in perchlorates, where our DFT code's match a calculation with all the electrons."}, "notes": ["Sites are numbered by element in the order of the structure's list, and are given only where an element's atoms differ by 0.05 e or more.", "A Bader charge is not an oxidation state: in a salt it's usually smaller, and in an alloy it also counts how the atoms share the space.", "Our own script averages the atoms' charges, and gives any maximum of the density on a bond between two like atoms of a non-metal or metalloid to those atoms.", "Electrons between the atoms, as in an electride, count as an atom's unless the density has a maximum there."], "structure": {"cell": {"a": 5.589, "c": 25.333}, "sites": [["Ba", "3a", 0, 0, 0], ["Ba", "6c", 0, 0, 0.1394], ["Rh", "3b", 0, 0, 0.5], ["Rh", "18h", 0.1652, 0.8348, 0.253], ["Zn", "6c", 0, 0, 0.3348]], "relaxed_in": "r²SCAN", "starting_structure": "a calculated one from the Alexandria database"}, "values": {"mean_charges_e": {"Ba": 1.14, "Rh": -0.56, "Zn": 0.26}, "charges_of_unlike_sites_e": {"Ba1": 1.21, "Ba2": 1.11, "Rh1": -0.5, "Rh2": -0.57}, "mean_basin_volumes_Å3": {"Ba": 22.0, "Rh": 19.4, "Zn": 13.2}}, "ground_state": {"method": "r²SCAN", "program": "our DFT code", "energy_above_hull_meV_per_atom": 23, "magnetic_order": "none"}, "run_times": {"this_property": ["Our DFT code, r²SCAN single point with Bader charges (12 atoms, 392 k-points): 62 s on 4 vCPUs (Intel Xeon)."]}}